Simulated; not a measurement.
{"formula": "La2Pt3As", "space_group": "Fmmm", "property": "plasma frequency and Fermi velocity", "method": {"name": "r²SCAN", "program": "The DFT code and BoltzTraP2 26.3.1", "known_error": "In our tests on 28 metals, its plasma frequencies missed the measured ones by 13% in the median and were mostly too high, most of all in the magnets Fe and FeSn, at 1.7 and 2.6 times the measured."}, "notes": ["BoltzTraP2 interpolated the bands from 342 irreducible k-points. The sums over the Fermi surface are at 300 K, without spin–orbit coupling. The plasma frequency is Drude's, unscreened. All electrons are taken to have one mean free path λ, which isn't calculated. Correlations that make electrons heavier are left out."], "values": {"plasma_frequency_eV": 1.84, "rms_fermi_velocity_1e5_m_per_s": 3.53, "resistivity_times_mean_free_path_1e-16_ohm_m2": 55.3, "lowest_plasma_frequency_eV": 1.74, "highest_plasma_frequency_eV": 1.93, "resistivity_times_mean_free_path_along_best_axis_1e-16_ohm_m2": 48.5, "resistivity_times_mean_free_path_along_worst_axis_1e-16_ohm_m2": 62.0}, "structure": {"cell": {"a": 8.076, "b": 8.849, "c": 15.306}, "sites": [["La", "8f", 0.25, 0.25, 0.25], ["La", "8g", 0.2395, 0, 0], ["Pt", "8i", 0, 0, 0.1705], ["Pt", "16m", 0, 0.2434, 0.4148], ["As", "8i", 0, 0, 0.3339]], "relaxed_in": "r²SCAN", "starting_structure": "a calculated one from the Alexandria database"}, "ground_state": {"method": "r²SCAN", "program": "dft", "energy_above_hull_meV_per_atom": 59, "magnetic_order": "none"}, "notes_on_the_results": {"notes": ["The plasma frequency is 1.93 eV along c, 1.85 along a and 1.74 along b, with a root mean square of 1.84. On their own k-mesh, these sums have 0.24 states per eV and atom at the Fermi level.", "The resistivity times λ is 48.5 × 10⁻¹⁶ Ω m² along c, 57.1 along b and 62.0 along a, with a harmonic mean of 55.3."]}, "run_times": {"this_property": ["r²SCAN single point with band energies, 5 runs (12 atoms, 189 k-points): from 12 s (bands at 56 k-points) to 58 s (bands at 320 k-points) on 16 vCPUs (Intel Xeon), summing to 3.6 min.", "BoltzTraP2, band interpolation and Boltzmann transport, 3 runs (12 atoms, 5 bands): from 2 s (56 irreducible k-points) to 3 s (342 irreducible k-points) on 4 vCPUs (Intel Xeon), summing to 7 s.", "Together these used 59 vCPU-minutes."]}}